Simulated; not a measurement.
{"material": "amorphous Si₅₁B₂₇Ca₂₂ oxide", "nominal_atomic_percent": {"B": 10.21, "Ca": 8.32, "O": 62.19, "Si": 19.28}, "how_its_cells_were_made": "The learned potential PET-MAD-S 1.6 cooled 6 melts of about 98 atoms (starting temperature 3900 to 4300 K) at 110 to 120 K/ps, with its pressure corrected to DFT's, to 45% of their starting temperature, and then to 300 K in a few ps. VASP, in r²SCAN+rVV10 without spin, then relaxed each glass's atoms and volume at 0 K. Springs kept the hot anions from pairing. So fast a quench leaves more disorder than a real glass has, and the composition may really crystallise or unmix.", "cell": "Number 5 of 6. One cell's values scatter about the glass's.", "atoms_in_the_cell": {"B": 10, "Ca": 8, "O": 61, "Si": 19}, "structure": {"method": "A learned potential's quench, last relaxed in r²SCAN+rVV10 by our DFT code.", "cubic_cell_side_angstrom": 10.955, "positions_angstrom": {"B": [[4.44, 4.55, 10.46], [5.74, 8.38, 1.22], [8.02, 1.33, 9.25], [0.99, 8.65, 10.22], [0.05, 9.67, 6.25], [10.05, 1.15, 8.19], [3.99, 3.0, 5.48], [0.88, 9.35, 7.86], [8.22, 4.93, 3.98], [1.11, 1.13, 9.58]], "Ca": [[8.94, 1.84, 2.83], [1.95, 4.16, 9.08], [6.05, 6.65, 9.18], [3.85, 9.48, 10.43], [3.0, 0.9, 7.11], [1.25, 9.44, 2.51], [9.67, 5.75, 8.28], [4.82, 0.84, 3.18]], "O": [[7.63, 0.33, 1.1], [4.49, 8.12, 1.84], [6.74, 8.87, 2.06], [6.85, 1.64, 3.89], [5.0, 0.15, 0.75], [10.47, 4.32, 9.89], [8.31, 4.15, 0.71], [4.23, 7.75, 4.51], [4.1, 5.09, 9.32], [1.53, 9.22, 9.01], [1.37, 0.78, 10.89], [1.08, 10.37, 6.89], [2.93, 3.4, 6.34], [1.0, 5.0, 7.23], [0.08, 0.41, 2.29], [8.33, 6.14, 3.25], [5.57, 9.94, 4.6], [2.1, 5.22, 4.69], [3.6, 9.51, 6.32], [0.0, 5.78, 3.3], [6.81, 0.83, 9.66], [0.47, 3.26, 5.26], [3.11, 10.08, 3.7], [7.35, 5.1, 5.06], [4.15, 1.7, 5.27], [9.09, 1.75, 5.23], [7.19, 0.26, 6.14], [4.3, 10.63, 8.47], [8.59, 2.42, 9.87], [1.92, 2.23, 1.87], [4.13, 3.16, 2.65], [6.08, 9.0, 7.02], [5.71, 4.83, 0.09], [2.26, 7.17, 2.92], [10.82, 8.64, 7.19], [3.49, 3.71, 0.16], [1.93, 1.89, 8.86], [10.02, 8.12, 3.4], [7.32, 5.27, 7.76], [10.36, 2.48, 0.87], [8.67, 10.25, 3.08], [8.42, 6.97, 9.81], [6.28, 2.42, 0.77], [9.87, 6.74, 1.13], [8.0, 8.85, 5.21], [6.96, 2.85, 6.41], [1.68, 8.83, 0.37], [8.72, 0.79, 8.21], [2.04, 4.78, 2.02], [10.43, 9.95, 5.08], [6.47, 4.24, 2.59], [8.95, 3.87, 3.72], [8.98, 9.08, 0.6], [9.24, 4.09, 6.59], [10.61, 1.97, 7.28], [10.83, 0.62, 9.17], [4.47, 5.73, 2.93], [4.26, 8.01, 8.59], [4.8, 4.01, 4.94], [10.78, 7.95, 10.0], [5.83, 8.25, 10.88]], "Si": [[6.73, 9.74, 5.75], [9.5, 3.42, 10.76], [10.06, 2.82, 5.99], [1.58, 4.29, 5.93], [9.73, 6.63, 2.72], [9.4, 7.67, 10.83], [6.73, 3.94, 1.0], [7.58, 4.37, 6.49], [6.32, 0.89, 0.26], [4.57, 9.25, 7.67], [9.21, 9.25, 4.23], [1.58, 5.7, 3.25], [4.04, 9.34, 4.77], [5.07, 4.31, 3.39], [7.41, 1.66, 5.38], [2.89, 3.47, 1.65], [7.99, 9.8, 1.64], [3.92, 7.21, 3.03], [0.65, 1.43, 1.24]]}}, "density": {"method": "The volume that VASP's r²SCAN+rVV10 gave after the learned potential's quench.", "known_error": "It was 4% from the measured density (root mean square) in 45 oxide glasses and dense films.", "g_per_cm3": 2.45}, "thermal_conductivity": {"method": "Calculated by the harmonic theory of Allen and Feldman, in r²SCAN+rVV10 without spin, by our plane-wave PAW DFT code. That relaxed the cell's atoms again at its volume, to 0.003 eV/Å, and found its force constants by perturbation theory, at 500 eV and Γ. They were interpolated to 4×4×4 wavevectors, with the long-ranged forces of the Born charges. A mode's diffusivity sums its couplings to the others by the heat flux, and we gave that sum's delta function a Gaussian's standard deviation of 1.5 meV, which is four spacings of the lower half of the modes. The modes have Bose–Einstein statistics, and the structure is frozen at every temperature. Anharmonicity, the long free paths of sound waves, any electrons' heat and a film's interfaces are left out.", "known_error": "It usually reads low, and it failed its check on films. For about 55 bulk oxide glasses at room temperature, it gave a median 0.8 of the measured value, and 0.65 to 1.1 for eight in ten. About a quarter of those were measured as diffusivities, which we multiplied by our own heat capacities. For 19 oxide and nitride films the median was 0.8 too, but that range was 0.5 to 1.6, and it predicted the changes between one laboratory's films no better than assuming none. In–Zn and In–Ga–Zn oxides read 0.45 to 0.75, and no oxide of Hf or Zr could be checked. Other temperatures are nearly unchecked, and the cold values can be much lower still, as Si₃N₄'s was at 100 K.", "at_300_k_w_per_m_k": 0.712, "along_x_y_and_z_at_300_k_w_per_m_k": [0.787, 0.611, 0.737], "by_temperature_w_per_m_k": {"100 K": 0.386, "150 K": 0.516, "200 K": 0.602, "250 K": 0.665, "300 K": 0.712, "400 K": 0.777, "500 K": 0.819, "600 K": 0.847}}, "dielectric_response": {"method": "Perturbation theory in r²SCAN+rVV10 by our DFT code, on a shifted 2×2×2 mesh, with the ions' part from the harmonic modes at Γ. One soft mode can dominate that part in a cell.", "known_error": "These weren't themselves checked against measurements. In 356 oxide cells both constants were a median 2% above those of a method in VASP, whose static constant erred by about 25% against measured oxides. That one was 1.6 to 1.8 times too high for five of nine films with much La or Zr, and only 0.4 to 0.6 of the four highest measured constants, those of Nb₂O₅, SrTa₂O₆, LaLuO₃ and a bismuth borate.", "electronic_dielectric_constant": 2.4, "static_dielectric_constant": 5.57, "mean_born_charges_e": {"B": 2.09, "Ca": 2.36, "O": -1.63, "Si": 3.16}}, "run_times": ["r²SCAN+rVV10 relaxation, perturbation theory with a field and Allen–Feldman sums in our DFT code (98 atoms): 402 s on 16 vCPUs (AMD EPYC)."]}